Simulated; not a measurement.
{"formula": "La5Pt2Sb", "space_group": "I4/mcm", "property": "Mössbauer parameters", "of": {"nucleus": "121Sb"}, "method": {"name": "r²SCAN", "program": "dft", "known_error": "In our tests its isomer shifts missed 16 measured ones by 0.5 mm/s on average, and its quadrupole couplings missed 83 measured ones of various elements, three of them Sb's, by 10% in the median."}, "notes": ["The parameters are for atoms at rest. Velocities are for the γ ray of 37.13 keV. The coupling is eQVzz, for the ground level's tabulated quadrupole moment Q of −543 mb (Stone, IAEA, INDC(NDS)-0833, 2021).", "The hyperfine field rests on the calculated magnetic order, leaves out its orbital and dipolar parts, and isn't given as a value. At Sb in Pd₂MnSb it was 15% too large (Phys. Rev. C 13, OSTI 7362589).", "The isomer shift is against InSb, from the density at the nucleus by a straight line that is fitted to the measured shifts of 16 sites. In our tests that line put InSb itself at +0.47 mm/s, and not at zero. How well it ranks similar crystals hasn't been tested.", "Spin–orbit coupling is left out, which can move the gradients at and beside Pt and Sb. In our tests it moved some heavy elements' by next to nothing, and Bi's in Bi₂Se₃ by over half.", "The gradients are those of the magnetic state, whose order, uneven filling of the orbitals or slight distortion can give a site a gradient or an asymmetry that the structure's symmetry forbids."], "caution": "The crystal's structure or ground state is in some doubt; see the notes after the results.", "values": {"sites": {"Sb": {"isomer_shift_mm_per_s": 1.41, "quadrupole_coupling_mm_per_s": 0.7, "Vzz_1e21_V_per_m2": -1.59, "asymmetry": 0, "Vzz_axis": "along c (towards a neighbouring La)", "contact_hyperfine_field_T": null}}}, "structure": {"cell": {"a": 8.287, "c": 13.927}, "sites": [["La", "4c", 0, 0, 0], ["La", "16l", 0.1564, 0.6564, 0.1372], ["Pt", "8h", 0.3581, 0.8581, 0], ["Sb", "4a", 0, 0, 0.25]], "relaxed_in": "r²SCAN", "starting_structure": "a calculated one from the Alexandria database"}, "ground_state": {"method": "r²SCAN", "program": "dft", "energy_above_hull_meV_per_atom": 27, "magnetic_order": "ferromagnetic", "kind_of_order_is_decided_in_this_method": false}, "notes_on_the_results": {"notes": ["At Sb the calculation gives a contact hyperfine field of −2.8 T, counted as positive along the crystal's net spin moment.", "By Löwdin's projections, Sb's valence shell holds 1.55 s and 3.87 p electrons, of which the p orbital along the axis of Vzz holds 1.29 electrons, and the two across it 1.29 each on average. These counts move charge from anions to cations, so they compare only between sites with like neighbours, and to about 0.03 electron. In our tests an imbalance of under 0.2 electron followed the gradient poorly. In a few test crystals an s electron was worth about −19 mm/s of shift, and a p electron +1.", "The remaining notes are on the crystal's structure and ground state.", "The magnetic order is undecided, since the lowest states are too close to rank with confidence. DFT often gives a metal weak moments that the real one lacks, so this one's may not be real."]}, "run_times": {"this_property": ["r²SCAN single point with electric field gradients, 2 runs (16 atoms, spin-polarised): 69 s (200 k-points) and 71 s (432 k-points) on 16 vCPUs (AMD EPYC).", "r²SCAN single point (16 atoms, 200 k-points, spin-polarised): 85 s on 16 vCPUs (AMD EPYC).", "Together these used 60 vCPU-minutes."]}}